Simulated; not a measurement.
{"formula": "Ba2Pt2Ag", "space_group": "Immm", "property": "surface energy and work function", "of": {"face": "(0 0 1)", "termination": "Ba, with Pt2Ag at 1.84 Å beneath it as cut"}, "method": {"name": "r²SCAN on a slab", "program": "dft", "known_error": "In our r²SCAN tests, work functions were 0.2 eV too low on average and up to 0.7 (37 faces of 16 crystals), and five elements' mean surface energies within 21% of measurement; compounds' are untested."}, "notes": ["The surface stress is rough: in our test on one face of a metal, it went from 0.8 to 1.9 N/m with the mesh and the thickness.", "The cut breaks 14.4 Ba–Ag (3.78 Å), 14.4 Ba–Ba (3.90 Å) and 14.4 Ba–Pt (3.24 Å) bonds per nm², for the two new faces together.", "The slab is bare and stoichiometric. A learned potential (PET-OMat) chose its cut and starting positions, from which r²SCAN relaxed it. A reconstruction may have been missed, and no other thickness was tried.", "The values leave out spin–orbit coupling."], "caution": "Some of these results are doubtful; see the notes after them.", "values": {"surface_energy_J_per_m2": 0.57, "work_function_eV": 1.9, "tensile_surface_stress_averaged_over_directions_N_per_m": 2.1, "outer_atoms_move_out_from_slab_middle_A": {"Ba": -0.08}}, "structure": {"cell": {"a": 4.844, "b": 5.736, "c": 9.483}, "sites": [["Ba", "4i", 0, 0, 0.3059], ["Pt", "4g", 0, 0.2531, 0], ["Ag", "2b", 0, 0.5, 0.5]], "relaxed_in": "r²SCAN", "starting_structure": "a calculated one from the Alexandria database", "slab": {"atoms": 15, "thickness_A": 14.2, "surface_cell": {"a": 4.84, "b": 5.74, "gamma": 90.0}}}, "ground_state": {"method": "r²SCAN", "program": "dft", "energy_above_hull_meV_per_atom": 28, "magnetic_order": "none"}, "notes_on_the_results": {"notes": ["Those differ slightly, which adds to the error of any difference between the runs, and can by itself fail a check."]}, "run_times": {"this_property": ["The learned potential PET-OMat, first guess at the structure, which DFT may not use (5 atoms): 10 s on 4 vCPUs (AMD EPYC).", "The learned potential PET-OMat, screening and relaxations of candidate slabs, 3 runs (at most 112 atoms): from 29 s (1 face) to 2.4 min (12 faces) on 16 vCPUs (AMD EPYC), summing to 3.8 min.", "r²SCAN relaxation in a fixed cell, 5 runs (cell with vacuum): from 44 s (15 atoms, 56 k-points, 4 steps) to 2.9 min (40 atoms, 24 k-points, 6 steps) on 16 vCPUs (Intel Xeon), summing to 6.9 min.", "r²SCAN single point (15 atoms, 120 k-points, cell with vacuum): 44 s on 16 vCPUs (Intel Xeon).", "r²SCAN single point, 2 runs (5 atoms): 67 s (1,600 k-points) and 2.2 min (1,680 k-points) on 4 vCPUs (Intel Xeon).", "r²SCAN single point, 7 runs: from 47 s (5 atoms, 2,016 k-points) to 3.3 min (40 atoms, 54 k-points, cell with vacuum) on 16 vCPUs (Intel Xeon), summing to 11 min.", "Together these used 6.2 vCPU-hours.", "These runs were for 5 cuts of its faces together."]}}